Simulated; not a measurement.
{"formula": "Ba3InRu2O9", "space_group": "P6_3/mmc", "property": "effective masses", "method": {"name": "r²SCAN without spin–orbit coupling or phonons, as the bare bands' conductivity masses, averaged over each edge's carriers at 300 K", "program": "The DFT code and BoltzTraP2 26.3.1", "known_error": "We have no test on magnets or on bands as narrow as its electrons' and holes', whose masses depend strongly on the functional, and whose real carriers often hop as small polarons."}, "notes": ["A carrier's mass is the harmonic mean over directions.", "The distance to the next band is the least at one k-point, among the states within 0.1 eV of the edge.", "Spin–orbit coupling on its heavy atoms can change the masses markedly.", "The moments are held in their order, which a real crystal may have lost at 300 K. Another order, even of nearly the same energy, can halve or double a heavy mass.", "Values are capped at 50 mₑ. A heavier mass is only rough, and the interpolation's noise can make it far too light.", "The remaining notes are on the crystal's structure and ground state.", "r²SCAN can choose the wrong magnetic order, or give one to a crystal that really has none."], "caution": "Some of these results are doubtful; see the notes after them.", "structure": {"cell": {"a": 5.855, "c": 14.258}, "sites": [["Ba", "2b", 0, 0, 0.25], ["Ba", "4f", "1/3", "2/3", 0.0926], ["In", "2a", 0, 0, 0], ["Ru", "4f", "1/3", "2/3", 0.6603], ["O", "6h", 0.5117, 0.0234, 0.25], ["O", "12k", 0.1721, 0.3442, 0.5865]], "relaxed_in": "r²SCAN", "starting_structure": "a measured one from the Crystallography Open Database"}, "values": {"electron_mass_mₑ": 18, "electron_masses_by_direction_mₑ": {"in the ab plane": 12, "along c": "over 50"}, "electron_density_of_states_mass_mₑ": 18, "effective_density_of_conduction_states_at_300_K_per_cm3": 1.9e+21, "conduction_bottom_at": "L", "distance_to_the_next_conduction_band_of_its_spin_eV": 0.0, "hole_mass_mₑ": 4.5, "hole_masses_by_direction_mₑ": {"in the ab plane": 3.2, "along c": 20}, "hole_density_of_states_mass_mₑ": 5.0, "effective_density_of_valence_states_at_300_K_per_cm3": 2.8e+20, "valence_top_at": "K", "distance_to_the_next_valence_band_of_its_spin_eV": 0.21}, "ground_state": {"method": "r²SCAN", "program": "dft", "energy_above_hull_meV_per_atom": 0, "magnetic_order": "antiferromagnetic"}, "notes_on_the_results": {"notes": ["Electrons, whose edge lies at L: 12.2 mₑ in the ab plane and 440 along c, with a harmonic mean of 18.1. Their density-of-states mass, with all bands and valleys, is 18.0 mₑ. At the edge's own wavevector, the next band of its spin lies 0.21 eV higher. Among the states within 0.1 eV of the edge, that vertical distance falls to zero.", "The gap of these bands, 0.64 eV, is well under HSE06's, 1.57, so their edges may be other states than the real ones, or have other shapes.", "The remaining notes are on the crystal's structure and ground state.", "Without a U, the gap in r²SCAN of a compound with moments on an open d shell can be several times too narrow.", "The ground state leaves out spin–orbit coupling, which is strong on Ru, and can change or remove the moments, and with them the order and any gap."]}, "run_times": {"this_property": ["r²SCAN single point with band energies, 4 runs (30 atoms, 147 k-points, spin-polarised): from 35 s (bands at 16 k-points) to 3.6 min (bands at 320 k-points) on 16 vCPUs (AMD EPYC), summing to 8.1 min.", "BoltzTraP2, band interpolation and Boltzmann transport (30 atoms, 12 bands, 67 irreducible k-points): 4 s on 4 vCPUs (Intel Xeon).", "Together these used 2.2 vCPU-hours."]}}